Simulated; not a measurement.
{"material": "amorphous Ge₂₉Sb₁₈S₅₃", "nominal_atomic_percent": {"Ge": 29.0, "S": 53.0, "Sb": 18.0}, "how_its_cells_were_made": "A learned potential (a NEP) cooled 6 melts of about 100 atoms (starting temperature 1200 K) at 0.7 K/ps, under 0.3 GPa, and another, PET-MAD, annealed them. VASP, in r²SCAN+rVV10 without spin, then relaxed each glass's atoms and volume at 0 K. The melts were cooled under a load, which was chosen to bring six trial glasses near their measured densities. So fast a quench leaves more disorder than a real glass has, and the composition may really crystallise or unmix.", "cell": "Number 6 of 6. One cell's values scatter about the glass's.", "atoms_in_the_cell": {"Ge": 29, "S": 53, "Sb": 18}, "structure": {"method": "A learned potential's quench, last relaxed in r²SCAN+rVV10 by our DFT code.", "cubic_cell_side_angstrom": 13.812, "positions_angstrom": {"Ge": [[2.32, 9.49, 7.89], [9.52, 4.94, 13.11], [6.4, 5.87, 5.63], [2.79, 7.34, 13.05], [2.79, 1.63, 12.32], [10.95, 12.81, 4.73], [1.24, 9.05, 13.57], [1.0, 6.36, 1.94], [5.8, 1.35, 12.3], [4.1, 3.4, 6.81], [4.49, 4.8, 10.35], [5.15, 13.28, 1.86], [7.66, 12.46, 13.38], [10.06, 3.42, 7.96], [10.05, 5.18, 9.8], [5.6, 11.27, 12.49], [3.9, 10.2, 1.71], [1.6, 1.53, 8.74], [8.16, 9.71, 8.03], [11.3, 5.46, 2.42], [2.09, 8.58, 10.21], [3.16, 13.46, 9.17], [5.8, 0.09, 7.12], [3.04, 11.82, 7.37], [9.46, 4.09, 5.54], [13.75, 11.05, 5.85], [1.09, 4.4, 5.0], [13.5, 1.89, 6.93], [11.23, 0.04, 9.48]], "S": [[8.6, 6.14, 6.0], [5.63, 9.69, 0.47], [10.42, 3.73, 11.5], [3.96, 8.37, 11.44], [4.16, 11.81, 3.22], [9.66, 0.64, 5.62], [9.88, 8.31, 7.81], [7.48, 8.98, 3.63], [5.32, 0.21, 9.33], [3.19, 7.69, 6.9], [12.8, 11.77, 0.59], [11.58, 0.6, 11.8], [6.43, 3.57, 11.18], [6.01, 4.4, 7.34], [3.29, 4.76, 5.24], [10.0, 11.46, 3.28], [6.38, 4.71, 3.68], [2.66, 12.44, 11.04], [3.42, 8.46, 3.01], [3.14, 4.13, 12.27], [11.95, 2.3, 8.76], [2.09, 10.94, 0.58], [9.67, 11.46, 13.44], [8.38, 10.82, 9.92], [0.06, 4.21, 6.92], [0.08, 4.54, 1.02], [0.87, 2.5, 3.85], [13.32, 12.82, 9.19], [8.07, 0.6, 12.38], [11.71, 11.72, 6.52], [1.47, 12.64, 5.96], [10.7, 6.87, 13.15], [0.41, 9.5, 11.52], [12.37, 0.24, 3.62], [0.16, 9.35, 7.26], [7.37, 12.99, 1.95], [4.48, 13.05, 13.59], [1.29, 1.27, 0.41], [5.04, 11.84, 6.44], [6.18, 8.69, 8.16], [0.84, 1.83, 10.92], [1.58, 6.47, 9.66], [11.37, 4.59, 4.52], [8.18, 10.93, 6.16], [0.45, 6.38, 4.12], [3.05, 3.41, 8.81], [11.95, 6.41, 9.75], [13.6, 10.37, 3.76], [13.58, 8.1, 1.17], [4.12, 1.32, 6.05], [8.38, 2.12, 8.7], [4.67, 1.53, 2.55], [9.98, 3.89, 1.24]], "Sb": [[8.59, 13.7, 7.72], [7.43, 2.59, 4.51], [7.57, 7.32, 1.86], [5.31, 8.45, 5.86], [10.18, 8.02, 1.47], [5.97, 2.79, 0.86], [9.65, 9.52, 4.75], [7.8, 6.63, 10.06], [8.42, 1.68, 1.88], [6.97, 5.59, 12.58], [8.98, 8.86, 11.47], [3.7, 6.45, 1.57], [0.28, 12.51, 2.57], [0.24, 13.18, 11.49], [11.0, 13.41, 0.21], [1.07, 5.56, 11.89], [11.31, 8.77, 9.77], [2.03, 3.11, 1.77]]}}, "density": {"method": "The volume that VASP's r²SCAN+rVV10 gave after the learned potential's quench.", "known_error": "It was about 4% under the measured density in 32 chalcogenide glasses and films.", "g_per_cm3": 3.78}, "thermal_conductivity": {"method": "Calculated by the harmonic theory of Allen and Feldman, in r²SCAN+rVV10 without spin, by our plane-wave PAW DFT code. That relaxed the cell's atoms again at its volume, to 0.003 eV/Å, and found its force constants by perturbation theory, at 300 eV and Γ. They were interpolated to 4×4×4 wavevectors, with the long-ranged forces of the Born charges. A mode's diffusivity sums its couplings to the others by the heat flux, and we gave that sum's delta function a Gaussian's standard deviation of 0.52 meV, which is four spacings of the lower half of the modes. The modes have Bose–Einstein statistics, and the structure is frozen at every temperature. Anharmonicity, the long free paths of sound waves, any electrons' heat and a film's interfaces are left out.", "known_error": "It usually reads low, and it failed its check on changes. For about 35 chalcogenide glasses and films at room temperature, it gave a median of about 0.75 of the measured value, and 0.6 to 1.15 for eight in ten. Most bulk selenides read about 0.7, as did Ge₂Sb₂Te₅, the best-measured film, while one laboratory's films and two Te-rich glasses mostly read high. It followed the changes among bulk Ge–Ga–Se glasses, but among like tellurides it did worse than assuming none. Other temperatures are unchecked, and many such glasses soften or crystallise below 600 K.", "at_300_k_w_per_m_k": 0.201, "along_x_y_and_z_at_300_k_w_per_m_k": [0.196, 0.188, 0.217], "by_temperature_w_per_m_k": {"100 K": 0.166, "150 K": 0.184, "200 K": 0.193, "250 K": 0.198, "300 K": 0.201, "400 K": 0.204, "500 K": 0.205, "600 K": 0.206}}, "dielectric_response": {"method": "Perturbation theory in r²SCAN+rVV10 by our DFT code, on one shifted k-point, with the ions' part from the harmonic modes at Γ. One soft mode can dominate that part in a cell.", "known_error": "These weren't checked against measurements, and defect levels in a quenched cell's gap can inflate them. In 99 chalcogenide cells the electronic constant was a median 6% above that of a method in VASP, and the static one 9%. In this cell, the program warned that the k-points may be too few for this response.", "electronic_dielectric_constant": 8.11, "static_dielectric_constant": 16.2, "mean_born_charges_e": {"Ge": 2.21, "S": -1.86, "Sb": 1.91}}, "run_times": ["r²SCAN+rVV10 relaxation, perturbation theory with a field and Allen–Feldman sums in our DFT code (100 atoms): 629 s on 16 vCPUs (AMD EPYC)."]}